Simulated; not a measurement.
{"series": "Ions by the loss of Cl from GeFₙCl2, in the gas", "what_changes": "the number of F ligands, n", "about": "These values are gathered from the members' own records, and the series may have further members that aren't given here. A pair of members is compared in the methods that have both. The methods disagree on it if two put it in opposite orders, each by more than any stated margin, and it's otherwise too close to tell if one is within that margin. Signs are counted likewise. A percentage is null where the mean size is within the margin. Agreement between methods doesn't show that they're right.", "quantities": [{"quantity": "the threshold at 0 K of dissociative attachment, with the electron on what is lost, in eV", "methods_and_checks": ["A threshold is the least energy that an electron has to bring for the parts at rest, with no barrier or resonance calculated, and a negative one means that the step gives out energy. Single points in PySCF, in a triple-zeta basis with diffuse functions (quadruple zeta for CCSD(T)), on ωB97X-D3(BJ) structures, with a shared spin–orbit shift and, unless the value is vertical, zero-point energy. A member may never have been made. Each ion has the lowest form that any start reached. Other isomers weren't searched for, and may lie lower. Thresholds of attachment aren't checked against measurements."], "members": [{"member": "e⁻ + GeCl2 → GeCl + Cl⁻", "ωB97M-V": 0.48, "PBE0-D3(BJ)": 0.55, "r²SCAN-D4": 0.55, "B2GP-PLYP-D3(BJ)": 0.53, "CCSD(T)": 0.5}, {"member": "e⁻ + GeFCl2 → GeFCl + Cl⁻", "ωB97M-V": -1.84, "PBE0-D3(BJ)": -1.61, "r²SCAN-D4": -1.56, "B2GP-PLYP-D3(BJ)": -1.73, "CCSD(T)": -1.78}, {"member": "e⁻ + GeF2Cl2 → GeF2Cl + Cl⁻", "ωB97M-V": 0.32, "PBE0-D3(BJ)": 0.34, "r²SCAN-D4": 0.28, "B2GP-PLYP-D3(BJ)": 0.4, "CCSD(T)": 0.48}], "agreement": {"margin": 0.05, "all methods": {"on_each_member's_sign": {"agree": 3, "disagree": 0}, "on_each_pair's_order": {"agree": 2, "disagree": 0, "too_close_to_tell": 1}}, "PBE0-D3(BJ) against ωB97M-V": {"on_each_member's_sign": {"agree": 3, "disagree": 0}, "on_each_pair's_order": {"agree": 3, "disagree": 0}, "mean_difference": 0.107, "mean_absolute_difference_as_percent_of_the_mean_size": 12.1, "mean_absolute_difference_in_changes_between_members_as_percent_of_their_mean_size": 9.1}, "r²SCAN-D4 against ωB97M-V": {"on_each_member's_sign": {"agree": 3, "disagree": 0}, "on_each_pair's_order": {"agree": 3, "disagree": 0}, "mean_difference": 0.103, "mean_absolute_difference_as_percent_of_the_mean_size": 14.8, "mean_absolute_difference_in_changes_between_members_as_percent_of_their_mean_size": 13.8}, "B2GP-PLYP-D3(BJ) against ωB97M-V": {"on_each_member's_sign": {"agree": 3, "disagree": 0}, "on_each_pair's_order": {"agree": 3, "disagree": 0}, "mean_difference": 0.08, "mean_absolute_difference_as_percent_of_the_mean_size": 9.1, "mean_absolute_difference_in_changes_between_members_as_percent_of_their_mean_size": 2.6}, "CCSD(T) against ωB97M-V": {"on_each_member's_sign": {"agree": 3, "disagree": 0}, "on_each_pair's_order": {"agree": 2, "disagree": 0, "too_close_to_tell": 1}, "mean_difference": 0.08, "mean_absolute_difference_as_percent_of_the_mean_size": 9.1, "mean_absolute_difference_in_changes_between_members_as_percent_of_their_mean_size": 6.0}}}, {"quantity": "the threshold at 0 K of dissociative ionisation, in eV", "methods_and_checks": ["A threshold is the least energy that an electron has to bring for the parts at rest, with no barrier or resonance calculated, and a negative one means that the step gives out energy. Single points in PySCF, in a triple-zeta basis with diffuse functions (quadruple zeta for CCSD(T)), on ωB97X-D3(BJ) structures, with a shared spin–orbit shift and, unless the value is vertical, zero-point energy. A member may never have been made. Each ion has the lowest form that any start reached. Other isomers weren't searched for, and may lie lower. The check that follows covers only the members that are marked as within it. On 16 measured thresholds of dissociative ionisation (of halomethanes, three hydrides and three carbonyls), ωB97M-V is off by a mean of 0.25 eV (2.1%), which passes the limit of 3% that was set beforehand, as do its trends."], "members": [{"member": "e⁻ + GeCl2 → GeCl⁺ + Cl + 2 e⁻", "ωB97M-V": 11.38, "PBE0-D3(BJ)": 11.49, "r²SCAN-D4": 11.6, "B2GP-PLYP-D3(BJ)": 11.38, "CCSD(T)": 11.4}, {"member": "e⁻ + GeFCl2 → GeFCl⁺ + Cl + 2 e⁻", "ωB97M-V": 12.47, "PBE0-D3(BJ)": 12.53, "r²SCAN-D4": 12.6, "B2GP-PLYP-D3(BJ)": 12.46, "CCSD(T)": 12.51}, {"member": "e⁻ + GeF2Cl2 → GeF2Cl⁺ + Cl + 2 e⁻", "ωB97M-V": 13.31, "PBE0-D3(BJ)": 13.31, "r²SCAN-D4": 13.37, "B2GP-PLYP-D3(BJ)": 13.29, "CCSD(T)": 13.34}], "agreement": {"margin": 0.05, "all methods": {"on_each_member's_sign": {"agree": 3, "disagree": 0}, "on_each_pair's_order": {"agree": 3, "disagree": 0}}, "PBE0-D3(BJ) against ωB97M-V": {"on_each_member's_sign": {"agree": 3, "disagree": 0}, "on_each_pair's_order": {"agree": 3, "disagree": 0}, "mean_difference": 0.0567, "mean_absolute_difference_as_percent_of_the_mean_size": 0.5, "mean_absolute_difference_in_changes_between_members_as_percent_of_their_mean_size": 5.7}, "r²SCAN-D4 against ωB97M-V": {"on_each_member's_sign": {"agree": 3, "disagree": 0}, "on_each_pair's_order": {"agree": 3, "disagree": 0}, "mean_difference": 0.137, "mean_absolute_difference_as_percent_of_the_mean_size": 1.1, "mean_absolute_difference_in_changes_between_members_as_percent_of_their_mean_size": 8.3}, "B2GP-PLYP-D3(BJ) against ωB97M-V": {"on_each_member's_sign": {"agree": 3, "disagree": 0}, "on_each_pair's_order": {"agree": 3, "disagree": 0}, "mean_difference": -0.01, "mean_absolute_difference_as_percent_of_the_mean_size": 0.1, "mean_absolute_difference_in_changes_between_members_as_percent_of_their_mean_size": 1.0}, "CCSD(T) against ωB97M-V": {"on_each_member's_sign": {"agree": 3, "disagree": 0}, "on_each_pair's_order": {"agree": 3, "disagree": 0}, "mean_difference": 0.03, "mean_absolute_difference_as_percent_of_the_mean_size": 0.2, "mean_absolute_difference_in_changes_between_members_as_percent_of_their_mean_size": 1.0}}}, {"quantity": "the threshold at 0 K of dissociative attachment, with the electron on what remains, in eV", "methods_and_checks": ["A threshold is the least energy that an electron has to bring for the parts at rest, with no barrier or resonance calculated, and a negative one means that the step gives out energy. Single points in PySCF, in a triple-zeta basis with diffuse functions (quadruple zeta for CCSD(T)), on ωB97X-D3(BJ) structures, with a shared spin–orbit shift and, unless the value is vertical, zero-point energy. A member may never have been made. Each ion has the lowest form that any start reached. Other isomers weren't searched for, and may lie lower. Thresholds of attachment aren't checked against measurements."], "members": [{"member": "e⁻ + GeCl2 → GeCl⁻ + Cl", "ωB97M-V": 2.85, "PBE0-D3(BJ)": 2.74, "r²SCAN-D4": 2.72, "B2GP-PLYP-D3(BJ)": 2.8, "CCSD(T)": 2.73}, {"member": "e⁻ + GeFCl2 → GeFCl⁻ + Cl", "ωB97M-V": 0.65, "PBE0-D3(BJ)": 0.73, "r²SCAN-D4": 0.8, "B2GP-PLYP-D3(BJ)": 0.68, "CCSD(T)": 0.65}, {"member": "e⁻ + GeF2Cl2 → GeF2Cl⁻ + Cl", "ωB97M-V": 0.05, "PBE0-D3(BJ)": 0.16, "r²SCAN-D4": 0.19, "B2GP-PLYP-D3(BJ)": 0.13, "CCSD(T)": 0.19}], "agreement": {"margin": 0.05, "all methods": {"on_each_member's_sign": {"agree": 2, "disagree": 0, "too_close_to_tell": 1}, "on_each_pair's_order": {"agree": 3, "disagree": 0}}, "PBE0-D3(BJ) against ωB97M-V": {"on_each_member's_sign": {"agree": 2, "disagree": 0, "too_close_to_tell": 1}, "on_each_pair's_order": {"agree": 3, "disagree": 0}, "mean_difference": 0.0267, "mean_absolute_difference_as_percent_of_the_mean_size": 8.5, "mean_absolute_difference_in_changes_between_members_as_percent_of_their_mean_size": 7.9}, "r²SCAN-D4 against ωB97M-V": {"on_each_member's_sign": {"agree": 2, "disagree": 0, "too_close_to_tell": 1}, "on_each_pair's_order": {"agree": 3, "disagree": 0}, "mean_difference": 0.0533, "mean_absolute_difference_as_percent_of_the_mean_size": 11.8, "mean_absolute_difference_in_changes_between_members_as_percent_of_their_mean_size": 10.0}, "B2GP-PLYP-D3(BJ) against ωB97M-V": {"on_each_member's_sign": {"agree": 2, "disagree": 0, "too_close_to_tell": 1}, "on_each_pair's_order": {"agree": 3, "disagree": 0}, "mean_difference": 0.02, "mean_absolute_difference_as_percent_of_the_mean_size": 4.5, "mean_absolute_difference_in_changes_between_members_as_percent_of_their_mean_size": 4.6}, "CCSD(T) against ωB97M-V": {"on_each_member's_sign": {"agree": 2, "disagree": 0, "too_close_to_tell": 1}, "on_each_pair's_order": {"agree": 3, "disagree": 0}, "mean_difference": 0.00667, "mean_absolute_difference_as_percent_of_the_mean_size": 7.3, "mean_absolute_difference_in_changes_between_members_as_percent_of_their_mean_size": 9.3}}}]}